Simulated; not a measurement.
{"formula": "Na2USe4", "space_group": "Cmmm", "property": "electric field gradients and quadrupole couplings", "method": {"name": "r²SCAN+rVV10", "program": "dft", "known_error": "In our tests on 74 crystals, 83 quadrupole couplings of various elements lay typically 10% from the measured ones, and within 25% four times in five, though small ones can be far off."}, "notes": ["The gradients are for atoms at rest. Vzz is the tensor's principal value of largest size. A coupling is the size of eQVzz/h, for the isotope's tabulated quadrupole moment Q (Stone, IAEA, INDC(NDS)-0833, 2021). A site's number counts its element's sites in the structure's order.", "Spin–orbit coupling is left out, which can move the gradients at and beside U. In our tests it moved some heavy elements' by next to nothing, and Bi's in Bi₂Se₃ by over half.", "The remaining notes are on the crystal's structure and ground state.", "The ground state's two gaps alone don't show whether spin–orbit coupling has inverted the bands.", "With spin–orbit coupling a gap in r²SCAN+rVV10 is usually too narrow, unless the bands are inverted, so it needn't be nearer the real one than the gap without."], "caution": "The crystal's structure or ground state is in some doubt; see the notes after the results.", "values": {"sites": {"Na": {"Vzz_1e21_V_per_m2": 0.34, "asymmetry": 0.38, "Vzz_axis": "at 72° to its shortest bond (to Se)", "isotope": "23Na", "quadrupole_coupling_size_MHz": 0.862, "highest_NQR_line_MHz": 0.442}, "U": {"Vzz_1e21_V_per_m2": null}, "Se1": {"Vzz_1e21_V_per_m2": -5.51, "asymmetry": 0.56}, "Se2": {"Vzz_1e21_V_per_m2": -2.77, "asymmetry": 0.56}}}, "structure": {"cell": {"a": 8.166, "b": 11.856, "c": 4.182}, "sites": [["Na", "4e", 0.25, 0.25, 0], ["U", "2c", 0.5, 0, 0.5], ["Se", "4g", 0.2819, 0, 0], ["Se", "4j", 0, 0.2802, 0.5]], "relaxed_in": "r²SCAN+rVV10", "starting_structure": "a calculated one from the Alexandria database"}, "ground_state": {"method": "r²SCAN+rVV10", "program": "dft", "energy_above_hull_meV_per_atom": 132, "magnetic_order": "none"}, "notes_on_the_results": {"notes": ["In 10²¹ V/m², Vzz comes out as +29.3 (asymmetry 0.04) at U. That isn't given as a value, since the f shell may be partly filled, and this calculation can't be relied on for which of its orbitals are filled.", "The remaining notes are on the crystal's structure and ground state.", "At its size, the gap in r²SCAN+rVV10 is typically 20 to 40% too narrow, by our tests, and can be under half the real one."]}, "run_times": {"this_property": ["r²SCAN+rVV10 single point with electric field gradients (7 atoms, 224 k-points): 24 s on 4 vCPUs (Intel Xeon)."]}}